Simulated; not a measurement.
{"formula": "Be2SnGeAs4", "space_group": "I-4", "property": "point defect", "of": {"defect": "Al on Be's site", "site": ["Be", "2c", 0, 0.5, 0.25]}, "method": {"name": "HSE06 supercell at one k-point, with the atoms held where r²SCAN left them after a search in PBEsol, and corrected for its size", "program": "VASP 6.6.1, with our DFT code for the band gap and the permittivities, and pydefect 0.10.1 for the correction", "known_error": "Twenty donors' levels were 0.13 eV from measured ones on average, but the eight deeper than 0.1 eV were 0.3 off and the worst 1.2."}, "notes": ["Charges from +1 to −1 were calculated, in a supercell of 48 atoms whose images lie 10.3 Å apart. There, at one mean-value k-point, away from Γ, VASP relaxed nine defect structures with PBEsol, and then, with r²SCAN, the best at each charge that the defect held. A relaxation stops, often at its first step in the second functional, once it is predicted to gain under 4 meV more in the first or 8 meV in the second, and that gain is counted. One that runs out of steps may have up to 50 meV left. The size correction (after Kumagai and Oba) uses a static permittivity of 12.8 to 12.9 by axis. Of two sites it is on the one that is lowest at a charge of +1, by 0.11 eV in PBEsol. Its other charges were started only there, and on another site its levels may differ.", "Only the nearest neighbours are listed, so longer bonds may be left out.", "A shallow level's depth isn't the hybrid's own, since the model takes its mass and permittivity from the study in r²SCAN.", "The remaining notes are on the crystal's structure and ground state.", "With spin–orbit coupling a gap in r²SCAN is usually too narrow, so it needn't be nearer the real one than the gap without."], "caution": "Some of these results are doubtful; see the notes after them.", "structure": {"cell": {"a": 5.509, "c": 11.079}, "sites": [["Be", "2a", 0, 0, 0], ["Be", "2c", 0, 0.5, 0.25], ["Sn", "2b", 0, 0, 0.5], ["Ge", "2d", 0, 0.5, 0.75], ["As", "8g", 0.21, 0.2363, 0.1298]], "relaxed_in": "r²SCAN", "starting_structure": "a calculated one from the Open Quantum Materials Database"}, "values": {"host_band_gap_eV": 1.3, "stable_charges": [1, 0], "transition_levels": [{"charges": "+1/0", "above_valence_band_eV": 1.28, "below_conduction_band_eV": 0.03, "kind": "shallow donor"}]}, "ground_state": {"method": "r²SCAN", "program": "our DFT code", "energy_above_hull_meV_per_atom": 11, "magnetic_order": "none"}, "notes_on_the_results": {"notes": ["VASP then ran HSE06 on two of the defect's structures and on the perfect cell, with the atoms held. Those are the states that were stable in r²SCAN or might become so, and the hybrid hasn't tested any other charge. The valence-band top is the perfect cell's highest level, moved by r²SCAN's step from its k-point to the true top, and the gap of 1.3 eV is HSE06's by our DFT code. These values leave out spin–orbit coupling, which narrows the ground state's gap by 0.10 eV.", "As the Fermi level rises through the gap, the defect's charge goes from +1 to 0. (+1/0) is shallow: no deeper state of its electron was found, and a hydrogen-like model with a calculated band mass of 0.34 free-electron masses binds it by roughly 0.028 eV. No negative state was found to be stable in the gap.", "Counting from the valence-band top, the study from r²SCAN's energies, in the same gap, has (+1/0) shallow, about 0.028 eV from the conduction-band bottom by a hydrogen-like model.", "At a charge of +1, it has 4 As at 2.43 Å, where Be had 4 As at 2.29 Å.", "In HSE06 some of the charge is in a band at a charge of 0, so that state is left out.", "At a charge of −1 the extra electrons spread widely from each of the search's usual starting structures that settled in PBEsol, whose conduction band lies too low. So four distorted starting structures were relaxed again at a k-point where that band lies 0.49 eV higher. None gave a settled structure with those electrons localised in the gap. A DX centre isn't ruled out.", "These further numbers aren't settled. A state at a charge of 0 isn't counted, since some of the charge is in a band. If it is counted, then by HSE06's own states, at +1 and 0, (+1/0) lies 0.12 eV below the conduction-band bottom. The energy of so spread an electron depends on the cell. At its one k-point, the perfect crystal's lowest empty level lies 0.21 eV above the conduction-band bottom, and the electron gains up to 0.13 eV by exchange with itself.", "The remaining notes are on the crystal's structure and ground state.", "At its size, the gap in r²SCAN is typically 20 to 40% too narrow, by our tests, and can be under half the real one."]}, "run_times": {"this_property": ["Our DFT code, r²SCAN single point (8 atoms, 4×4×4 k-mesh): 7 s on 4 vCPUs (AMD EPYC).", "Our DFT code, HSE06 single point with band energies (8 atoms, 5×5×5 k-mesh, bands at 2 k-points): 60 s on 16 vCPUs (AMD EPYC).", "Our DFT code, r²SCAN single point with band energies (8 atoms, 128 k-points, bands at 4 k-points): 23 s on 4 vCPUs (Intel Xeon).", "Our DFT code, r²SCAN DFPT Γ-point phonons, permittivity and Born charges with their ground state (8 atoms, 128 k-points, 432-point k-mesh for the density and further k-points of its own for the field's response): 59 s on 16 vCPUs (AMD EPYC).", "pydefect, finite-size charge corrections, 9 runs: 2 to 3 s each on 4 vCPUs, summing to 19 s.", "Its runs, timed or not, include those on the perfect crystal, and the semilocal search for the defect's structures."]}}